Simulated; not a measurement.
{"guest": "Ni", "face": "CoSi₂(110)", "about": "Ni in place of Si, from the face inwards. That bears on whether it gathers at the face of a growing film of CoSi2, or is buried in it. The face was cut from the crystal with a = 5.35 Å, with Co and Si outermost.", "method": "Plane-wave PAW DFT in VASP 6.6.1, with its usual datasets at 450 eV. rev-vdW-DF2 made the structures, from the proposals of the learned potential PET-MAD. RPBE, BEEF-vdW and r²SCAN+rVV10 are single points on those, with all lengths scaled to each one's own lattice. The face is an ideal one, in a small cell with no other defect, and energies are electronic unless they say otherwise. The slab is Co24Si48, 9.5 Å thick with its lowest 24 atoms held, in a cell of 0.81 nm² by 23 Å. Its k-mesh is 2×2 shifted for structures and 4×4 shifted for energies, which are extrapolated from a Gaussian smearing of 0.2 eV, and have a dipole correction. The slab's runs have no spin, and each state was tested for a magnet from one start in rev-vdW-DF2. Against rev-vdW-DF2's, lengths are +0.7% in RPBE, +0.2% in BEEF-vdW, -0.7% in r²SCAN+rVV10. The guest is counted from ferromagnetic solid Ni, and the atom that it replaces from solid Si, which needn't be in equilibrium with this compound.", "search": "One Si atom was replaced in each of 3 of its planes. At each site, PET-MAD relaxed 32 starts up to 1.5 Å off the site, and DFT the lowest one or two that stayed within 2.4 Å of it and left the other atoms on theirs. Any structure in which whole planes of the film had slid was set aside, even if lower, since these values are for the unfaulted film. The guest may be lower between the atoms, on top of the face, or where a neighbour has filled the site, none of which is sought here, and nor is any barrier.", "known_errors": ["Our check against measurements, mostly quoted ones, had only lone atoms in pure metals, with no halogen and only two on a lattice site. It added the interstitials' zero-point energies. For the deepest H's energy against the enthalpy of solution in the bulk, in 14 cases (H), rev-vdW-DF2 was off by a mean 0.11 eV (24% of their mean size), and by 21% in the changes between them, which met our mark. The first figure is 42% in RPBE, 52% in BEEF-vdW and 23% in r²SCAN+rVV10. For the face's state against the deepest, beside the enthalpy of segregation, in 15 cases (C, S, Si and H), rev-vdW-DF2 was off by a mean 0.29 eV (23% of their mean size), and by 56% in the changes between them, which missed our mark. The first figure is 25% in RPBE, 25% in BEEF-vdW and 30% in r²SCAN+rVV10. Those on a lattice site were off by 0.70 eV (50%) and 0.75 eV (79%), against measurements that we had marked beforehand as weak.", "In random samples, the differences between a case's states and tops moved by a mean 0.01 eV (1% of their mean size) and at most 0.10 eV, in 174 cases, with two more k-points each way in rev-vdW-DF2. Lone atoms' formation energies then moved by a mean 0.01 eV (1% of their mean size) and at most 0.14 eV, in 171 cases. The Bader charges' grid wasn't tested.", "Our DFT code, a second code with its own datasets, differed on the energies between states and tops by a mean 0.02 eV (1% of their mean size) and at most 0.14 eV, in 122 cases, and in r²SCAN+rVV10 by a mean 0.02 eV (1% of their mean size) and at most 0.15 eV, in 122 cases. It didn't repeat the formation energies.", "On lattice sites, a larger slab moved those differences in rev-vdW-DF2 by a mean 0.11 eV (13% of their mean size) and at most 0.53 eV, in 18 cases, and the formation energies by a mean 0.09 eV (5% of their mean size) and at most 0.59 eV, in 20 cases.", "Between the atoms, a larger slab moved those differences in rev-vdW-DF2 by a mean 0.08 eV (4% of their mean size) and at most 0.37 eV, in 9 cases, and the formation energies by a mean 0.05 eV (4% of their mean size) and at most 0.20 eV, in 9 cases.", "With three times the starts, on the same potential, 1 of 119 states and 1 of 15 tops were new or over 0.05 eV lower."], "sites": [{"site_under_the_outermost_atoms_Å": 0.0, "the_guest_lies": "beside or over the vacancy, rather than in it", "formation_energy_eV": {"rev-vdW-DF2": 0.57, "RPBE": 0.4, "BEEF-vdW": 0.33, "r²SCAN+rVV10": 0.64, "range": "0.31 eV, 64% of their mean size", "signs": "agree"}, "energy_over_that_at_3.8_Å_eV": {"rev-vdW-DF2": -0.38, "RPBE": -0.5, "BEEF-vdW": -0.6, "r²SCAN+rVV10": -0.57, "range": "0.22 eV, 43% of their mean size", "signs": "agree"}, "in_rev-vdW-DF2": {"move_off_the_site_Å": 2.26, "height_over_the_clean_face's_outermost_atoms_Å": -1.88, "nearest_neighbours_Å": {"Si": [2.38, 2.38, 2.42, 2.42, 2.44, 2.47, 2.54], "Co": [2.56, 2.59, 2.61, 2.61, 2.62, 2.62]}, "bader_charge_e": -0.19, "largest_move_of_a_film_atom_Å": 0.27, "it_and_its_neighbours_Å": "Ni 0.00 0.00 -1.88; Si 0.81 -2.23 -1.79; Si -2.37 0.02 -1.79; Si -0.80 2.29 -1.87; Si 2.42 0.01 -1.87; Si -0.80 -1.13 -3.89; Si 0.81 1.15 -3.90; Si 0.84 1.20 0.20; Co -1.48 -2.09 -1.87; Co 1.49 2.11 -1.96; Co -1.49 1.06 -3.74; Co 1.49 -1.05 -3.74; Co 1.61 -0.99 -0.06; Co -1.48 1.18 -0.06"}}, {"site_under_the_outermost_atoms_Å": 1.9, "the_guest_lies": "beside or over the vacancy, rather than in it", "formation_energy_eV": {"rev-vdW-DF2": 0.88, "RPBE": 0.67, "BEEF-vdW": 0.7, "r²SCAN+rVV10": 0.91, "range": "0.24 eV, 30% of their mean size", "signs": "agree"}, "energy_over_that_at_3.8_Å_eV": {"rev-vdW-DF2": -0.07, "RPBE": -0.23, "BEEF-vdW": -0.23, "r²SCAN+rVV10": -0.3, "range": "0.23 eV, 111% of their mean size", "signs": "agree"}, "in_rev-vdW-DF2": {"move_off_the_site_Å": 2.39, "height_over_the_clean_face's_outermost_atoms_Å": 0.03, "nearest_neighbours_Å": {"Si": [2.32, 2.32, 2.38, 2.38, 2.38], "Co": [2.48, 2.54, 2.61, 2.61]}, "bader_charge_e": -0.27, "largest_move_of_a_film_atom_Å": 1.09, "it_and_its_neighbours_Å": "Ni 0.00 0.00 0.03; Si 2.32 -0.09 0.03; Si -0.86 2.16 0.03; Si 0.75 1.06 -1.97; Si -2.38 -0.04 0.04; Si 0.75 -2.26 0.04; Co -1.31 -1.86 -0.97; Co 1.46 2.07 -0.05; Co 1.29 -1.16 -1.92; Co -1.53 0.83 -1.92"}}, {"site_under_the_outermost_atoms_Å": 3.8, "the_guest_lies": "in the site", "formation_energy_eV": {"rev-vdW-DF2": 0.95, "RPBE": 0.9, "BEEF-vdW": 0.93, "r²SCAN+rVV10": 1.21, "range": "0.31 eV, 31% of their mean size", "signs": "agree"}, "in_rev-vdW-DF2": {"move_off_the_site_Å": 0.01, "height_over_the_clean_face's_outermost_atoms_Å": -3.81, "nearest_neighbours_Å": {"Co": [2.31, 2.33, 2.33, 2.33], "Si": [2.63, 2.64, 2.64, 2.66, 2.69, 2.69]}, "bader_charge_e": -0.02, "largest_move_of_a_film_atom_Å": 0.04, "it_and_its_neighbours_Å": "Ni 0.00 0.00 -3.81; Co -0.78 -1.10 -1.93; Co -0.78 -1.10 -5.71; Co -0.78 2.20 -3.79; Co 2.33 0.00 -3.79; Si 1.52 2.15 -3.81; Si 1.53 -1.08 -5.67; Si -1.53 1.08 -5.67; Si -1.53 -2.17 -3.81; Si -1.52 1.10 -1.89; Si 1.55 -1.07 -1.89"}}], "doubts": ["Some of these results are doubtful; see the notes after them."], "notes_on_the_results": {"doubts": ["The state at 0.0 Å isn't the lowest that was found. A structure with the guest over 2.4 Å from the site lies 0.10 eV lower, in rev-vdW-DF2 on the structures' mesh, and such structures weren't sought for themselves."]}, "run_times": ["rev-vdW-DF2 single points on a crystal at several volumes in VASP, 3 runs (1 to 3 atoms): 356 to 395 s each on 16 vCPUs (AMD EPYC).", "RPBE single points on a crystal at several volumes in VASP, 3 runs (1 to 3 atoms): 23 to 41 s each on 16 vCPUs (AMD EPYC).", "BEEF-vdW single points on a crystal at several volumes in VASP, 3 runs (1 to 3 atoms): 380 to 445 s each on 16 vCPUs (AMD EPYC).", "r²SCAN+rVV10 single points on a crystal at several volumes in VASP, 3 runs (1 to 3 atoms): 106 to 367 s each on 16 vCPUs (AMD EPYC).", "a search with the learned potential PET-MAD, 4 runs (72 atoms): 59 to 74 s each on 16 vCPUs (Intel Xeon).", "rev-vdW-DF2 relaxation of a slab in VASP, with the learned potential PET-MAD choosing the steps, 7 runs (72 atoms): 403 to 746 s each on 16 vCPUs (AMD EPYC, Intel Xeon).", "rev-vdW-DF2 single point on a slab in VASP, with Bader's charges by critic2, 4 runs (72 atoms): 486 to 645 s each on 16 vCPUs (AMD EPYC, Intel Xeon).", "RPBE, BEEF-vdW and r²SCAN+rVV10 single points on a slab in VASP, 4 runs (72 atoms): 2,054 to 7,033 s each on 16 vCPUs (AMD EPYC).", "rev-vdW-DF2 test for spin in VASP, 4 runs (72 atoms): 669 to 1,177 s each on 16 vCPUs (AMD EPYC, Intel Xeon)."]}